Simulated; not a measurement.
{"formula": "Bi3TaO7", "space_group": "P-1", "property": "refractive index and optical absorption", "method": {"name": "r²SCAN by independent particles, moved to HSE06's gap, without excitons, local fields, phonons or spin–orbit coupling", "program": "dft", "known_error": "In our tests on 54 crystals with direct gaps over 1.2 eV, it missed the refractive index measured below the gap by 3% on average, while Abbe numbers were about a quarter too high, and absorption near the edge was often only half the measured."}, "notes": ["If p, d or f levels of Bi form a band edge, spin–orbit coupling mixes them, which can brighten a weak or forbidden transition, though not one that parity forbids.", "The onsets share the error of HSE06's gap. In our tests on 25 oxides of early transition metals to which it gave 2 to 4 eV, HSE06 missed the measured gap, mostly an edge of absorption, by 0.4 eV on average, and was usually too wide.", "Coordinates of k are in the reciprocal axes of the conventional cell.", "The remaining notes are on the crystal's structure and ground state.", "With spin–orbit coupling a gap in r²SCAN is usually too narrow, so it needn't be nearer the real one than the gap without."], "caution": "Some of these results are doubtful; see the notes after them.", "values": {"refractive_index_at_long_wavelengths": 2.34, "electronic_permittivity": 5.47, "refractive_index_at_589_nm": 2.43, "refractive_index_at_589_nm_by_polarisation": {"at 28° from c": 2.41, "at 29° from a": 2.44, "perpendicular to the ac plane": 2.45}, "birefringence_at_long_wavelengths": 0.025, "birefringence_at_589_nm": 0.034, "abbe_number": 19, "onset_of_direct_absorption_at_1_per_μm_eV": 4.02, "onset_above_band_gap_eV": 0.28, "onset_of_direct_absorption_at_10_per_μm_eV": 4.33, "direct_absorption_at_589_nm_per_μm": 0, "efficiency_of_an_ideal_solar_cell_0.5_μm_thick_by_direct_absorption_percent": 0.0}, "structure": {"cell": {"a": 6.668, "b": 6.979, "c": 7.626, "alpha": 73.2, "beta": 88.99, "gamma": 75.71}, "sites": [["Bi", "2i", 0.2596, 0.4903, 0.3798], ["Bi", "2i", 0.267, 0.5361, 0.8718], ["Bi", "2i", 0.4866, 0.0135, 0.7562], ["Ta", "1a", 0, 0, 0], ["Ta", "1b", 0, 0, 0.5], ["O", "2i", 0.0894, 0.9333, 0.7672], ["O", "2i", 0.1055, 0.6987, 0.1249], ["O", "2i", 0.1008, 0.6979, 0.5294], ["O", "2i", 0.2748, 0.0418, 0.4347], ["O", "2i", 0.2743, 0.0522, 0.0319], ["O", "2i", 0.4734, 0.3346, 0.1298], ["O", "2i", 0.4743, 0.3807, 0.689]], "relaxed_in": "r²SCAN", "starting_structure": "a guess, made by putting other elements into another crystal's structure, and relaxing or resizing it with learned potentials"}, "ground_state": {"method": "r²SCAN", "program": "dft", "energy_above_hull_meV_per_atom": 0, "magnetic_order": "none"}, "notes_on_the_results": {"notes": ["Every transition is moved up by 0.69 eV, which makes the least direct gap 3.93 eV, as in HSE06. The band gap in HSE06 is 3.73 eV, and without phonons nothing is absorbed between the two.", "The transition across r²SCAN's least direct gap, at the zone-boundary point k = (0, 0.5, 0), is weak: its Kane energy 2|p|²/m is 0.10 eV, as a mean over polarisations. The first transition at that point whose mean Kane energy is 1 eV or more lies 0.86 eV higher.", "The polarisations' onsets lie close together: their spread, from where one reaches 1 per μm to where all do, is 0.08 eV.", "Up to 11 eV, the mean ε₂, smoothed, has a peak of 9.2 at 6.3 eV.", "Spin–orbit coupling, which is left out, narrows the least direct gap by 0.52 eV, and may move the onsets by as much.", "The remaining notes are on the crystal's structure and ground state.", "Learned potentials relaxed some other structures of this formula and put them higher, and DFT didn't calculate them, so one may still be lower.", "Without spin–orbit coupling, a wide gap in r²SCAN of an oxide of Bi is typically within about 10% of the measured edge of absorption."]}, "run_times": {"this_property": ["HSE06 single point with band energies (22 atoms, 18 k-points, bands at 5 k-points): 29 s on 16 vCPUs (AMD EPYC).", "r²SCAN single point with independent-particle optics, 2 runs (22 atoms, 60 k-points): 13 s (1 k-point for the optics, 46 empty bands) and 4.5 min (79 empty bands) on 16 vCPUs (AMD EPYC).", "Together these used 82 vCPU-minutes."]}}